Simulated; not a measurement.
{"film": "amorphous MgSiO₃", "guest": "Rh", "charge": "0", "method": "Plane-wave PAW DFT in our DFT code, at Γ, in fixed periodic cells with one added atom of the guest. Many starts were proposed by a learned potential, and r²SCAN found every structure here, with a cutoff of 330 eV, coarse grids and a held total spin. Energies are single points at those structures, with a free spin and the program's search for lower electronic states, in r²SCAN, r²SCAN+rVV10 and PBEsol at 570 eV, and in HSE06 and DD-PBE0 at 510 eV. (The cutoffs are smooth, and the program's warnings quote their upper ends, 10% higher.) Another method may prefer another site, spin or path than r²SCAN's. DD-PBE0 is PBE0 with 1/ε∞ of exact exchange, here 0.4. A full shell with a wide gap was tested for a magnetic state only in r²SCAN. There is no spin–orbit coupling, and no thermal or zero-point term. A cell's highest filled and lowest empty Kohn–Sham levels are given where they lie at the guest, shifted for its images, which can put them outside the gap.", "cells": "The film is modelled by 5 periodic cells, with no surface, which were chosen from 8 for a low energy and a wide gap. They were quenched from the melt, with springs to keep hot anions from pairing: 5 by the learned potential NEP89, under 1 GPa, at a median of about 9 K/ps. The learned potential PET-MAD-S 1.6 then annealed each briefly and kept whichever of 210 or more local disturbances lowered it, and r²SCAN+rVV10 relaxed it to zero stress. This record uses 2 of them.", "check_against_measurements": "This film and charge haven't been checked. In the method's main check, which it missed, singly charged ions' barriers in SiO₂ and As₂Se₃ were about a quarter too low. Six looser comparisons were from 56% too low to 31% too high, and four disputed or doubtful measurements were missed by factors of 2 to 9.", "known_errors": "Cells' barriers scatter by a median 21% of their mean. A missed chain leaves a barrier too high, and a missed site too low. Searched twice as hard from another seed, 11 barriers under 2.8 eV moved by a mean of 7% (37% at worst). Higher ones are usually too high: 11 moved by a mean of 12% (39% at worst), mostly downwards. The RPA, at r²SCAN's structures, differed from 113 full shells' barriers by a mean of 4%, and VASP's r²SCAN from 14 barriers by 1%. In cells four times as large, 9 barriers at charge +1 moved by a mean of 1.4%, and 3 other saddles weren't found again. Real films have rarer and deeper traps, and other defects, than a few small cells do.", "film_alone": {"atoms_in_a_cell": {"Mg": 22, "O": 66, "Si": 22}, "density_g_per_cm3": 2.81, "r²SCAN_permittivity_at_Γ_as_a_median_of_three_cells": {"static": 7.14, "optical": 2.53}, "gap_at_Γ_eV": {"r²SCAN": 4.49, "r²SCAN+rVV10": 4.39, "PBEsol": 3.8, "HSE06": 5.57, "DD-PBE0": 7.84}}, "definitions": "A cell's barrier is the highest top on the lowest chain of hops found that takes the guest from its lowest site to a site at least 10 Å away, and counts from the lowest site. The search, in r²SCAN, pulled the guest from the low sites in many directions, ran elastic bands between some of them, converged the saddles that mattered, and relaxed to both sides of each. The other methods were run only at the first site and r²SCAN's one or two highest tops, so they can miss their own highest. It's that atom's own barrier, with no field and no other defect. The charge is the whole cell's, and the barrier has no correction for its images. The film's strain energy is that of its atoms as they stand, with the guest taken away, over the untouched film. Its lasting change compares the last site with the first, each emptied and relaxed. Two of the film's atoms count as bonded up to 0.33 Å over their covalent radii's sum, unless both are Si, Ge, B or P and they share two or more N, O or C neighbours. A bond is listed as broken or made only if their distance also changes by over 0.5 Å, and a metal's contacts with metals, Si or Ge aren't listed.", "this_charge's_mean_energy_over_the_stablest_at_mid-gap_eV": {"r²SCAN": 0.51, "HSE06": 0.87}, "mean_barrier_eV": {"r²SCAN": 1.83, "r²SCAN+rVV10": 1.82, "PBEsol": 1.5, "HSE06": 1.85, "DD-PBE0": 1.93}, "methods_spread_percent_of_r²SCAN's": 23, "methods_agree_on_the_cells'_order": true, "rates": {"about": "log₁₀ of the rate a second of such a move, from each method's mean barrier, with an assumed prefactor of 10¹³ a second, no field, and the film and the charge unchanged. An error of 0.2 eV is 1.5 powers of ten at 400 °C.", "100 °C": {"r²SCAN": -11.7, "r²SCAN+rVV10": -11.6, "PBEsol": -7.3, "HSE06": -12.0, "DD-PBE0": -13.1, "r²SCAN's_slowest_and_fastest_cells": [-16.5, -6.9]}, "400 °C": {"r²SCAN": -0.7, "r²SCAN+rVV10": -0.6, "PBEsol": 1.8, "HSE06": -0.9, "DD-PBE0": -1.4, "r²SCAN's_slowest_and_fastest_cells": [-3.3, 1.9]}}, "by_cell": {"cell 1": {"search": "5 paths that a learned potential proposed, 206 pulls and 14 bands met 102 sites and 21 converged saddles, in 7,459 force calls, of which the last 3,868 gained little or nothing.", "barrier_eV": {"r²SCAN": 2.18, "r²SCAN+rVV10": 2.17, "PBEsol": 1.76, "HSE06": 2.22, "DD-PBE0": 2.39}, "r²SCAN": {"lowest_site": {"film's_bonds_changed": {"broken": {"Mg–O": 5}, "made": {"Mg–O": 3}}, "neighbours_Å": "O 1.99, O 2.09, Mg 2.63, Mg 2.66, Mg 3.33", "guest's_Bader_charge_e": -0.19, "cell's_moment_μB": 1.0, "guest's_Hirshfeld_moment_μB": 0.89, "highest_filled_level": {"over_the_film's_valence_edge_eV": 1.98, "share_on_the_guest": 0.82}, "lowest_empty_level": {"over_the_film's_valence_edge_eV": 3.13, "share_on_the_guest": 0.81}, "film's_strain_energy_eV": 1.33, "atoms_within_3.6_Å_of_the_guest_xyz": "O -1.65 -0.49 -0.99; O 1.75 0.54 0.99; Mg -1.17 2.28 0.58; Mg -0.03 -1.51 2.18; Mg 3.10 -0.40 -0.17; Si -2.55 0.73 -1.68; O 2.33 -0.58 -2.04; Si 1.71 2.04 1.72; O 0.21 2.57 1.92; O -2.36 2.14 -0.94; Mg 0.59 -0.67 -3.21; O 0.39 1.30 -3.27"}, "highest_top": {"distance_from_the_lowest_site_Å": 3.9, "film's_bonds_changed_since_then": {"broken": {"Mg–O": 3}, "made": {"Mg–O": 6}}, "neighbours_Å": "O 2.07, O 2.10, Si 2.16, O 2.46, O 2.48, Mg 2.72", "guest's_Bader_charge_e": -0.17, "cell's_moment_μB": 1.0, "guest's_Hirshfeld_moment_μB": 0.83, "highest_filled_level": {"over_the_film's_valence_edge_eV": 1.16, "share_on_the_guest": 0.8}, "lowest_empty_level": {"over_the_film's_valence_edge_eV": 2.65, "share_on_the_guest": 0.75}, "film's_strain_energy_eV": 2.67, "atoms_within_3.6_Å_of_the_guest_xyz": "O 1.31 0.48 -1.53; O -1.57 -1.17 0.77; Si -1.70 -0.88 -1.01; O 2.16 0.56 1.04; O -1.29 1.34 1.64; Si 2.61 0.16 -0.47; Si -1.64 -0.19 2.10; Mg 0.80 1.50 2.12; Si 0.39 0.07 -2.85; O -1.22 -0.29 -2.60; O -0.21 -0.43 2.91; O -3.12 -0.01 -1.04; O -1.95 -2.42 -1.43; O 3.22 -1.25 -0.56"}, "hops": [{"top_eV": 0.22, "neighbours_at_the_top_Å": "O 2.02, O 2.10, Mg 2.58, Mg 3.17", "next_site_eV": 0.02, "neighbours_there_Å": "O 2.06, O 2.09, Mg 2.60, Mg 2.69", "guest_moves_Å": 0.3, "film's_largest_move_Å": 1.2, "lesser_sites_passed": 1}, {"top_eV": 0.74, "neighbours_at_the_top_Å": "O 2.15, O 2.46, Mg 2.67", "next_site_eV": 0.38, "neighbours_there_Å": "O 2.08, O 2.20, Mg 2.75, Mg 2.77", "guest_moves_Å": 1.8, "film's_largest_move_Å": 0.7, "lesser_sites_passed": 1}, {"top_eV": 2.18, "neighbours_at_the_top_Å": "O 2.07, O 2.10, Si 2.16, O 2.46, O 2.48, Mg 2.72", "next_site_eV": 0.81, "neighbours_there_Å": "O 2.25, O 2.25, O 2.43, Mg 2.63", "guest_moves_Å": 5.7, "film's_largest_move_Å": 1.5, "lesser_sites_passed": 3}, {"top_eV": 1.25, "neighbours_at_the_top_Å": "O 2.44, O 2.47, Mg 2.57", "next_site_eV": 0.96, "neighbours_there_Å": "O 2.25, O 2.33, O 2.35, O 2.57, Mg 2.74", "guest_moves_Å": 1.7, "film's_largest_move_Å": 0.2}, {"top_eV": 1.61, "neighbours_at_the_top_Å": "O 2.34, Si 2.51, Si 2.52, O 2.54, Mg 2.55, O 2.55, O 2.58", "next_site_eV": 0.07, "neighbours_there_Å": "O 2.06, O 2.09, Mg 2.60, Mg 2.68", "guest_moves_Å": 4.7, "film's_largest_move_Å": 1.0, "lesser_sites_passed": 4}], "film's_bonds_changed_at_the_end": {"broken": {"Mg–O": 2}, "made": {"Mg–O": 3}}, "lasting_change_in_the_film_eV": -0.24}}, "cell 2": {"search": "180 pulls and 4 bands met 99 sites and 16 converged saddles, in 5,383 force calls, of which the last 4,016 gained little or nothing.", "barrier_eV": {"r²SCAN": 1.48, "r²SCAN+rVV10": 1.48, "PBEsol": 1.25, "HSE06": 1.48, "DD-PBE0": 1.47}, "r²SCAN": {"lowest_site": {"film's_bonds_changed": {"broken": {"Mg–O": 7}, "made": {"Mg–O": 6}}, "neighbours_Å": "O 2.09, O 2.21, Mg 3.08", "guest's_Bader_charge_e": 0.01, "cell's_moment_μB": 1.0, "guest's_Hirshfeld_moment_μB": 0.97, "highest_filled_level": {"over_the_film's_valence_edge_eV": 2.79, "share_on_the_guest": 0.82}, "lowest_empty_level": {"over_the_film's_valence_edge_eV": 3.91, "share_on_the_guest": 0.73}, "film's_strain_energy_eV": 0.01, "atoms_within_3.6_Å_of_the_guest_xyz": "O 0.37 -0.64 1.96; O -0.24 1.03 -1.94; Si -0.05 2.57 -1.29; Mg 0.45 1.18 2.69; Mg -1.20 -2.84 -0.02; Si -0.46 -1.93 2.38; O 1.43 2.79 -0.55; O -1.95 -1.91 1.70; O 2.24 1.69 1.83; O -1.37 3.02 -0.51; O -0.43 -2.82 -1.83; Si 2.68 2.10 0.34; O -1.93 -0.81 -2.70; Si -1.50 0.73 -2.99; O -1.27 2.48 2.16; O 3.38 0.96 -0.58; O 0.14 -3.24 1.53"}, "highest_top": {"distance_from_the_lowest_site_Å": 6.6, "film's_bonds_changed_since_then": {"broken": {"Mg–O": 2}, "made": {"Mg–O": 2}}, "neighbours_Å": "O 2.06, O 2.21, O 2.31, Si 2.39, Mg 2.76", "guest's_Bader_charge_e": -0.01, "cell's_moment_μB": 1.0, "guest's_Hirshfeld_moment_μB": 0.93, "highest_filled_level": {"over_the_film's_valence_edge_eV": 2.2, "share_on_the_guest": 0.81}, "lowest_empty_level": {"over_the_film's_valence_edge_eV": 3.65, "share_on_the_guest": 0.8}, "film's_strain_energy_eV": 0.97, "atoms_within_3.6_Å_of_the_guest_xyz": "O 0.99 1.40 -1.13; O 0.02 -2.15 0.52; O -1.26 -0.30 1.92; Si 0.08 -1.29 2.01; Mg 2.59 -0.57 0.76; O -1.24 -1.66 -1.83; O 1.35 -0.40 2.59; Si 1.65 2.45 -0.06; Si -0.97 -2.73 -0.65; Si 0.27 1.51 -2.65; O -1.32 1.73 -2.36; O 0.61 3.00 1.06; O -2.38 2.31 0.15; O 0.25 0.02 -3.32; O 2.89 1.64 0.71"}, "hops": [{"top_eV": 0.46, "neighbours_at_the_top_Å": "O 2.17, O 2.49, Mg 2.50, O 2.62", "next_site_eV": 0.31, "neighbours_there_Å": "O 2.11, O 2.29, Mg 2.52", "guest_moves_Å": 2.4, "film's_largest_move_Å": 0.6, "lesser_sites_passed": 1}, {"top_eV": 0.97, "top_is": "the highest point of a pull or a band, as no saddle converged", "neighbours_at_the_top_Å": "O 2.14, O 2.19, Mg 2.66, Mg 3.38", "next_site_eV": 0.17, "neighbours_there_Å": "O 2.05, O 2.16, Mg 2.55", "guest_moves_Å": 1.0, "film's_largest_move_Å": 0.7, "lesser_sites_passed": 3}, {"top_eV": 0.56, "neighbours_at_the_top_Å": "O 2.29, O 2.29, O 2.39, Mg 2.65", "next_site_eV": 0.3, "neighbours_there_Å": "O 2.15, O 2.22, O 2.35, Si 2.36, Mg 2.81", "guest_moves_Å": 2.2, "film's_largest_move_Å": 0.8, "lesser_sites_passed": 1}, {"top_eV": 1.48, "neighbours_at_the_top_Å": "O 2.06, O 2.21, O 2.31, Si 2.39, Mg 2.76", "next_site_eV": 1.03, "neighbours_there_Å": "O 2.10, O 2.12, Si 2.37, Mg 3.16", "guest_moves_Å": 3.3, "film's_largest_move_Å": 0.9, "lesser_sites_passed": 2}, {"top_eV": 1.21, "neighbours_at_the_top_Å": "O 2.10, O 2.20, Si 2.28, O 2.64", "next_site_eV": 0.19, "neighbours_there_Å": "O 2.10, O 2.12, Si 2.33", "guest_moves_Å": 2.7, "film's_largest_move_Å": 0.7, "lesser_sites_passed": 2}, {"top_eV": 0.49, "neighbours_at_the_top_Å": "O 2.04, O 2.15, Mg 3.23", "next_site_eV": 0.0, "neighbours_there_Å": "O 2.09, O 2.21, Mg 3.08", "guest_moves_Å": 2.8, "film's_largest_move_Å": 0.6, "lesser_sites_passed": 1}], "film's_bonds_changed_at_the_end": "none", "lasting_change_in_the_film_eV": 0.0}}}, "run_times": ["further relaxations at one charge, in r²SCAN at the searches' cutoff, in our DFT code, 2 runs (111 atoms): 114 to 148 s each on one H100.", "a stretch of the search for hops, in r²SCAN at the searches' cutoff, in our DFT code, 3 runs (111 atoms): 872 to 1,389 s each on one H100.", "searches for saddles and their ends with a learned potential, and not DFT, 2 runs (111 atoms): 262 to 266 s each on one shared H100.", "saddles from proposed paths, in r²SCAN at the searches' cutoff, in our DFT code (111 atoms): 130 s on one H100.", "bands that could complete a lower chain, in r²SCAN at the searches' cutoff, in our DFT code (111 atoms): 98 s on one H100.", "single points in r²SCAN, with the search for lower states, in our DFT code, 8 runs (110 to 111 atoms): 92 to 1,028 s each on 8 vCPUs (AMD EPYC 9755, Intel Xeon 6975P-C, Intel Xeon Platinum 8488C).", "single points in r²SCAN, then r²SCAN+rVV10, then PBEsol, with the search for lower states, in our DFT code, 4 runs (111 atoms): 216 to 336 s each on 8 vCPUs (AMD EPYC 9755).", "single points in HSE06, then DD-PBE0, with the search for lower states, in our DFT code, 4 runs (111 atoms): 31 to 47 s each on one H100.", "relaxations of the film with the guest taken out, in r²SCAN at the searches' cutoff, in our DFT code, 2 runs (110 atoms): 172 to 255 s each on 4 vCPUs (AMD EPYC 9755)."]}